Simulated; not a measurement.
{"formula": "Sc2O3", "space_group": "Ia-3", "property": "each d shell's own U and V, and the gap and moments with them", "method": {"name": "linear response for U and V in r²SCAN, starting from the crystal as relaxed in r²SCAN", "program": "dft", "settings": {"element": "Sc"}, "run_in": "r²SCAN+U+V", "as_run": ["The DFT code calculated U and V by linear response in r²SCAN, without spin and with no atom moved, and repeated that until they were self-consistent."], "by_quantity": ["band gap: r²SCAN with its own U and V"], "in_general": "U, the repulsion within a d shell, and V, that with the ligands' p shells, come from their occupations' response to shifted levels, self-consistently in r²SCAN, on the ground state's structure and magnetic order. A U belongs to its functional and orbitals, here the 2+ ions'. Gaps missed measured ones by 0.4 eV on average in chlorides, bromides and chalcogenides, and 1 in oxides. MnF₂'s is over 3 eV too narrow. The DFT code calculates the states, their responses and each U and V. Our own scripts take means, gaps and orbitals' shares from its outputs, and the middle of any V that it gives only as a range.", "caveats": ["U and V are calculated, but the orbitals on which they act were chosen here partly for giving gaps nearer to some measured ones, perhaps including this crystal's."]}, "notes": ["The DFT code calculated U and V by linear response in r²SCAN, without spin and with no atom moved, and repeated that until they were self-consistent."], "structure": {"cell": {"a": 9.836}, "sites": [["Sc", "8a", 0, 0, 0], ["Sc", "24d", 0.2859, 0, 0.25], ["O", "48e", 0.0955, 0.1415, 0.6311]], "relaxed_in": "r²SCAN", "starting_structure": "a measured one from the Crystallography Open Database"}, "values": {"mean_U_by_linear_response_in_r²SCAN_in_eV": 4.56, "mean_V_to_the_ligands_by_linear_response_in_r²SCAN_in_eV": 1.03, "band_gap_by_r²SCAN+U+V_in_eV": 5.78, "band_gap_by_r²SCAN+U_with_its_own_U_and_no_V_in_eV": 5.54, "largest_moment_of_an_atom_by_r²SCAN+U+V_in_μB": 0}, "notes_on_the_results": {"notes": ["U: Sc1 4.62 and Sc2 4.54 eV. V: Sc–O 1.11 eV at 2.08 Å and 0.92 eV at 2.16 Å, with 1.04 eV at lengths between.", "Raising the d levels of one Sc atom drives electrons out of its shell at 0.166 per eV with the potential held, and at 0.0993 once the other electrons have responded, on average over the Sc atoms. U is roughly the difference of those two rates' reciprocals.", "Occupations of the natural d orbitals, out of 1: Sc1, 1.07 electrons, 0.17 × 2, 0.06 × 3 of each spin; Sc2, 1.09 electrons, 0.16 × 2, 0.07 × 3 of each spin.", "Band gap: U and V give 5.78 eV, the same U alone gives 5.54 eV, and plain r²SCAN gives 4.44 eV.", "Within 0.3 eV of the k-mesh's band edges, the valence band is 95% O p and 3% Sc d, and the conduction band 69% Sc d and 29% other orbitals. Here d is counted on the 2+ ions' orbitals, and the other orbitals are all the rest, such as s bands and the other cations' empty shells."]}, "run_times": {"this_calculation": ["r²SCAN+U+V self-consistent Hubbard parameters by DFPT with ground states and bands (40 atoms, 2×2×2 k-mesh, 1×1×1 q-mesh): 2.3 min on 32 vCPUs (AMD EPYC)."]}}